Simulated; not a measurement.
{"formula": "Cu4Zn4Ga", "space_group": "I4/mmm", "property": "orbital make-up of the electronic states", "method": {"name": "r²SCAN, with Löwdin's projections of the states", "program": "our DFT code", "known_error": "In our tests on 61 crystals, our DFT code and VASP agreed within 0.05 eV on a centre and 1 point on a share nine times in ten, but another choice of orbitals often changes a share by 10 to 60% of itself, and typically moves a centre by 0.1 eV, or by 0.3 for an early metal's d and 0.7 for a metal's p."}, "notes": ["Our DFT code projects the states on free atoms' orbitals, made orthogonal by Löwdin's method, and our own script averages over energy, so counts and shares are approximate.", "A shell's centre is the mean energy of the middle 80% of its filled states, over all its element's atoms, and its marks are the means around their 10% and 90% points. Its count includes its share of the bonds, so a formally empty shell has one too.", "In our tests against measurement (in arXiv:1505.05245 and arXiv:2007.11150), r²SCAN put the d states of Zn and Cd 1.6 to 3.2 eV too high.", "Energies are from the Fermi level, and states are counted down to −12 eV, or −17 for Zn 3d, Ga 4s and Ga 4p. A shell may have gaps between its marks, so its centre is a mean and needn't be a level. Weight in a distant band can pull a mark far out, and the centre too.", "Densities of states are of both spins, and are converged to about 5%, except beside narrow peaks and in dips. Those at the Fermi level are averaged over about 0.1 eV, so beside a steep edge they take in its tail."], "caution": "Some of these results are doubtful; see the notes after them.", "structure": {"cell": {"a": 7.827, "c": 3.764}, "sites": [["Cu", "8i", 0.3357, 0, 0], ["Zn", "8h", 0.3297, 0.3297, 0], ["Ga", "2a", 0, 0, 0]], "relaxed_in": "r²SCAN", "starting_structure": "a calculated one from the Alexandria database"}, "values": {"filled_shells": {"Cu 3d": {"electrons_per_atom": 9.8, "centre_eV": -3.41, "lower_mark_eV": -4.6, "upper_mark_eV": -2.4}, "Zn 3d": {"electrons_per_atom": 10.0, "centre_eV": -8.02, "lower_mark_eV": -8.5, "upper_mark_eV": -7.4}, "Ga 4s": {"electrons_per_atom": 1.5, "centre_eV": -7.17, "lower_mark_eV": -10.8, "upper_mark_eV": -1.9}, "Ga 4p": {"electrons_per_atom": 3.4, "centre_eV": -4.24, "lower_mark_eV": -8.8, "upper_mark_eV": -0.7}}, "states_at_the_fermi_level_per_eV_per_atom": 0.23, "mean_states_per_eV_per_atom_in_ranges_from_the_fermi_level": {"−1.5 to 0 eV": 0.29, "−0.3 to 0 eV": 0.24, "0 to 0.3 eV": 0.22, "0 to 1.5 eV": 0.24}, "shares_at_the_fermi_level_percent": {"Ga 4p": 21, "Cu 3d": 13, "Ga 4s": 3, "Zn 3d": 1, "the rest": 61}, "states_at_the_fermi_level_per_eV_per_atom_of_its_element": {"Cu 3d": 0.069, "Zn 3d": 0.007, "Ga 4s": 0.057, "Ga 4p": 0.43}}, "ground_state": {"method": "r²SCAN", "program": "our DFT code", "energy_above_hull_meV_per_atom": 72, "magnetic_order": "none"}, "notes_on_the_results": {"notes": ["Within 1.5 eV of the Fermi level the density of states, per eV and atom and averaged over about 0.1 eV, is highest (0.38) at the lower end of that range. Within 1.5 eV of the Fermi level it is lowest (0.21) at +0.40 eV.", "The rest of the states lies in shells that aren't named, such as most elements' outer s, or in no orbital, as between the atoms. At the Fermi level it is so large that the named shells are a poor description. Most metals' empty p shells aren't projected on, so their neighbours' counts and shares take in part of that weight."]}, "run_times": {"this_property": ["Our DFT code, r²SCAN single point with density of states (9 atoms, 11×11×11 k-mesh, 19×19×19 k-mesh for the density of states): 45 s on 16 vCPUs (Intel Xeon)."]}}